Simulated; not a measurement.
{"formula": "CaCuBi", "space_group": "P6_3/mmc", "property": "surface energy and work function", "of": {"face": "(1 0 -1 0)", "termination": "Cu (out of CuBi), with Bi (out of CuBi) at 1.31 Å and 2 Ca at 2.62 Å beneath it as cut"}, "method": {"name": "r²SCAN+rVV10 on a slab", "program": "dft", "known_error": "In our r²SCAN tests, work functions were 0.2 eV too low on average and up to 0.7 (37 faces of 16 crystals), and five elements' mean surface energies within 21% of measurement; compounds' are untested."}, "notes": ["The surface stress is rough: in our test on one face of a metal, it went from 0.8 to 1.9 N/m with the mesh and the thickness.", "The cut isn't flat, but goes round some atoms.", "The cut breaks 21.5 Ca–Cu (3.33 Å), 10.8 Ca–Bi (3.33 Å) and 5.4 Cu–Bi (2.62 Å) bonds per nm², for the two new faces together.", "The slab is bare and stoichiometric. A learned potential (PET-OMat) chose its cut and starting positions, from which r²SCAN+rVV10 relaxed it, with its middle held. A reconstruction may have been missed, and no other thickness was tried.", "The values leave out spin–orbit coupling."], "caution": "Some of these results are doubtful; see the notes after them.", "structure": {"cell": {"a": 4.538, "c": 8.198}, "sites": [["Ca", "2a", 0, 0, 0], ["Cu", "2c", "1/3", "2/3", 0.25], ["Bi", "2d", "1/3", "2/3", 0.75]], "relaxed_in": "r²SCAN+rVV10", "starting_structure": "a calculated one from the Materials Project", "slab": {"atoms": 24, "thickness_A": 15.7, "surface_cell": {"a": 4.54, "b": 8.2, "gamma": 90.0}}}, "values": {"surface_energy_J_per_m2": 0.94, "work_function_eV": null, "tensile_surface_stress_averaged_over_directions_N_per_m": -0.2, "outer_atoms_move_out_from_slab_middle_A": {"Cu": -0.35}}, "ground_state": {"method": "r²SCAN+rVV10", "program": "dft", "energy_above_hull_meV_per_atom": 53, "magnetic_order": "none"}, "notes_on_the_results": {"notes": ["The crystal has next to no gap, but the slab has one of 0.36 eV, and its Fermi level is taken at the middle of that. So its levels are unreliable, and aren't given as values.", "Another cut of this face gives 1.05 J/m².", "The remaining notes are on the crystal's structure and ground state.", "The ground state's bands, in r²SCAN+rVV10, touch or overlap only slightly, and that functional can close a real gap.", "Spin–orbit coupling takes the ground state's density of states at the Fermi level from 0.03 to 0.06 per eV per atom."]}, "run_times": {"this_property": ["The learned potential PET-OMat, first guess at the structure, which DFT may not use (6 atoms): 9 s on 4 vCPUs (AMD EPYC).", "The learned potential PET-OMat, screening and relaxations of candidate slabs, 3 runs (at most 112 atoms): from 28 s (1 face) to 4.0 min (13 faces) on 16 vCPUs, summing to 5.2 min.", "r²SCAN+rVV10 relaxation in a fixed cell, 4 runs (cell with vacuum): from 36 s (24 atoms, 40 k-points, 4 steps) to 70 s (24 atoms, 40 k-points, 7 steps) on 16 vCPUs (AMD EPYC), summing to 3.5 min.", "r²SCAN+rVV10 single point, 5 runs: from 16 s (12 atoms, 672 k-points) to 47 s (30 atoms, 60 k-points, cell with vacuum) on 16 vCPUs (AMD EPYC), summing to 2.9 min.", "r²SCAN+rVV10 single point, 2 runs (6 atoms): 48 s (1,428 k-points) and 77 s (1,380 k-points) on 4 vCPUs (AMD EPYC).", "r²SCAN+rVV10 single point with band energies (24 atoms, 84 k-points, bands at 22 k-points, cell with vacuum): 62 s on 16 vCPUs (AMD EPYC).", "Together these used 3.5 vCPU-hours.", "These runs were for 4 cuts of its faces together."]}}